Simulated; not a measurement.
{"formula": "Ga7Se10", "space_group": "R32", "property": "relaxed structure and formation energy", "method": {"name": "r²SCAN+rVV10", "program": "dft", "known_error": "On compounds with a large volume per atom in our tests, it missed measured formation enthalpies by 0.06 eV per atom and volumes by 1.7% on average. Its competing phases and elements may have used any of our builds. Put on one zero, their energies agreed within 0.13 meV per atom in nine of ten, but about one magnetic run in fifty ended in another state."}, "notes": ["A learned potential took the relaxation's first steps, and DFT finished it. No distortion of lower symmetry was looked for, except any that an order of spins or orbitals brings, so the crystal may be unstable against one.", "The hull is built from a list of measured and predicted phases of these elements, in the same method. Most of those were relaxed by a learned potential and then loosely by DFT, which in a few left the potential's cell as it was.", "A label such as Ga1 counts that element's sites, in the structure's order.", "The formation energy is relative to α-Ga and trigonal Se.", "Our list of phases has no other structure of this formula, so none was compared.", "The gap in r²SCAN+rVV10 is typically 20 to 30% too narrow, by our tests."], "structure": {"cell": {"a": 13.298, "c": 16.694}, "sites": [["Ga", "6c", 0, 0, 0.0733], ["Ga", "18f", 0.0047, 0.4179, 0.7494], ["Ga", "18f", 0.0794, 0.1938, 0.2713], ["Se", "6c", 0, 0, 0.3306], ["Se", "9d", 0.5861, 0, 0], ["Se", "9e", 0.1749, 0, 0.5], ["Se", "18f", 0.0311, 0.465, 0.393], ["Se", "18f", 0.0557, 0.8648, 0.1311]], "relaxed_in": "r²SCAN+rVV10", "before_relaxation": {"source": "a guess, made by putting other elements into another crystal's structure, and relaxing or resizing it with learned potentials", "space_group": "R32", "cell": {"a": 13.528, "c": 16.783}, "sites": [["Ga", "6c", 0, 0, 0.0736], ["Ga", "18f", 0.0102, 0.4182, 0.7499], ["Ga", "18f", 0.0746, 0.1927, 0.2738], ["Se", "6c", 0, 0, 0.331], ["Se", "9d", 0.5795, 0, 0], ["Se", "9e", 0.1831, 0, 0.5], ["Se", "18f", 0.0304, 0.4662, 0.3907], ["Se", "18f", 0.0598, 0.8712, 0.1336]]}}, "values": {"formation_energy_eV_per_atom": -0.69, "energy_above_hull_meV_per_atom": 3, "cohesive_energy_eV_per_atom": 3.53, "band_gap_eV": 2.01, "gap_is_direct": false, "least_direct_gap_eV": 2.05, "density_g_per_cm3": 4.98, "volume_Å3_per_atom": 25.06, "magnetic_order": "none", "dimensions_of_bonding": 3, "is_polar": false, "nearest_neighbours_Å": {"Ga–Se": 2.34, "Ga–Ga": 2.45}, "neighbours": {"Ga1": "1 Ga at 2.45 Å and 3 Se at 2.46 Å [GaSe₃, with angles of 106°]", "Ga2 and Ga3": "4 Se at 2.34 to 2.47 Å [GaSe₄ tetrahedron, angles 95 to 124°]", "Se1, Se4 and Se5": "3 Ga at 2.43 to 2.47 Å", "Se2 and Se3": "2 Ga at 2.34 to 2.36 Å (93 to 108° apart)"}, "lowest_mixture_of_other_formulas": [{"formula": "Ga2Se3", "space_group": "Cc", "share_of_atoms": 0.882, "formation_energy_eV_per_atom": -0.694, "structure_is_from": "the Materials Project"}, {"formula": "GaSe", "space_group": "R3m", "share_of_atoms": 0.118, "formation_energy_eV_per_atom": -0.676, "structure_is_from": "the Materials Project"}], "energy_above_that_mixture_meV_per_atom": 3}, "notes_on_the_results": {"notes": ["Through its 3 Se, Ga1 shares corners with 6 Ga (Ga–Se–Ga 108 to 109°). Through its 4 Se, Ga2 shares an edge with 1 Ga, and corners with 5 Ga (Ga–Se–Ga 93 to 108°). Through its 4 Se, Ga3 shares corners with 7 Ga (Ga–Se–Ga 94 to 109°).", "The relaxed crystal is itself among the listed phases, one built by analogy with a form of Ga₇Te₁₀.", "No moments survive from a start with parallel spins.", "The band gap is indirect, from a point near k = (0.25, 0.25, 0) to Γ. At their nearest, the two edges' k-points lie 0.24 Å⁻¹ apart. The least direct gap lies at Γ. Here k is in the reciprocal axes of the conventional cell."]}, "run_times": {"relaxation_and_ground_state": ["The learned potential PET-MAD, first guess at the structure, which DFT may not use (34 atoms): 9 s on 4 vCPUs (AMD EPYC).", "r²SCAN+rVV10 single point, 2 runs (34 atoms): 30 s (54 k-points) and 33 s (3×3×3 k-mesh, spin-polarised) on 16 vCPUs (AMD EPYC).", "r²SCAN+rVV10 relaxation (34 atoms, 3×3×3 k-mesh, 6 steps): 36 s on 16 vCPUs (AMD EPYC).", "r²SCAN+rVV10 single point with band energies, 2 runs (34 atoms, 3×3×3 k-mesh): 37 s (bands at 22 k-points) and 44 s (bands at 25 k-points) on 16 vCPUs (AMD EPYC).", "Together these used 49 vCPU-minutes."]}}